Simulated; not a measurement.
{"material": "amorphous SiO₂/largely crystalline HfO₂ with an oxide layer of 50% La and 50% Mo", "family": "dipole layers between amorphous silica and largely crystalline hafnia", "design": {"dopant": "La", "codopant": "Mo", "share": 50}, "added_cations_1e14_per_cm2": {"La": 3.63, "Mo": 3.63}, "method": "Learned potentials made this structure. NEP89 quenched the two films, and PET-MAD relaxed them, and then, with every mass set to 25 u, melted the middle of the stack at 5000 K, held it at 3200 K for 4.5 ps, cooled it to 1400 K in 9 ps and then to 100 K, and relaxed it. r²SCAN at 500 eV (PAW, Γ point, dipole correction) then relaxed it for up to 12 steps, towards 0.12 eV/Å. Atoms tagged 0 stayed where the potentials put them, and those tagged 2 moved as one body. The undoped stacks' and crystalline oxides' values were calculated beforehand in the DFT code, with the same PAW files. A threshold shift is the vacuum step of a blank, which is the same stack with a layer of HfO₂, less this stack's.", "check_against_measurements": "This method missed its check: for six elements, differences between mean shifts were 0.32 V off, where 0.25 was allowed and predicting no change gives 0.44. That supports a large change's direction, and not its size. The other quantities are unchecked. No measured shift was compared for Mo.", "limits": "There is no silicon channel, gate metal or fixed charge, and the layer was put at the interface by hand. The potentials have no explicit long-range electrostatics. PET-MAD's energies favour large dipoles more than r²SCAN's do, so it probably exaggerates differences between layers. The slab's free faces can set its gap. The melt's height is fixed by an assumed volume for each oxide, which the added thickness mostly repeats.", "note": "This is one small glass. Its step scatters from glass to glass by 0.6 to 1.2 V, depending on the layer, so only the mean of many is a prediction. A state's shares are as the DFT code divides it among the atoms, and another division would give other shares.", "zero_of_the_shifts": "The blank only adds HfO₂ to HfO₂, which should shift nothing, yet its vacuum step lies 0.26 ± 0.05 V from that of the stack with no layer, for an unknown cause. So the zero of these shifts is unsure by about that much, and those from the blank were mostly more negative than the measured ones.", "threshold_shift_of_all_cells_V": {"mean": -0.446, "standard_error": 0.066, "cells": 127, "mean_from_the_stack_with_no_layer": -0.179}, "r2SCAN": {"vacuum_step_hafnia_less_silica_eV": -1.181, "slab_gap_eV": 2.809, "highest_filled_state_shares": {"O": 0.95, "Si": 0.0, "Hf": 0.05, "Mo": 0.0, "La": 0.0}, "lowest_empty_state_shares": {"O": 0.4, "Si": 0.0, "Hf": 0.03, "Mo": 0.56, "La": 0.01}, "threshold_shift_V": -0.822, "largest_force_left_eV_per_angstrom": 0.119, "dopants": {"La": {"effective_coordination_number": 5.44, "oxygen_bond_angstrom": 2.408, "share_of_its_oxygens_on_Si": 0.3, "share_of_its_oxygens_on_Hf": 0.7}, "Mo": {"effective_coordination_number": 3.98, "oxygen_bond_angstrom": 1.779, "share_of_its_oxygens_on_Si": 0.0, "share_of_its_oxygens_on_Hf": 0.75}}, "Si_O_Si_bridges": 43, "oxygens_on_one_Si": 10, "O_O_bonds": 0}, "structure_from_the_learned_potentials": {"cell_angstrom": [10.5, 10.5, 31.0], "elements": "O O Si O Si Si Si O O O O Si O O O O O O O Si O Si O Si O Si Si O O Si O Si O O O O O Si O O Si O Si Si O O Si O O O O Si Si O O O Si O Si O O O O O O O O Si O Si Si O Hf O O Hf O Hf O O Hf O Hf O O O O O Hf Hf O O Hf O O O O Hf O O Hf O O O O O O O Hf Hf O O O O Hf O Hf O Hf Hf O O Hf Hf Hf O O Hf O O Hf O Hf O O O O Hf O Hf O O O O O O O O Mo Mo O O O O O O O O O Mo La O O La O O O La La Mo", "tags": "01110001101101101001010101101101101111000100010111111011000110001001110122111111122221211221121121211211112212212122222112221121222221112211212111111111111111111111111111", "positions_angstrom": [[1.367, 3.552, 9.267], [1.331, 3.794, 11.876], [6.737, 5.118, 9.709], [4.832, 5.928, 12.572], [2.68, 0.043, 7.472], [1.785, 3.06, 7.771], [7.221, 2.867, 6.156], [9.208, 8.086, 11.197], [7.587, 1.188, 10.959], [1.906, 1.447, 7.704], [3.779, 7.834, 10.872], [1.888, 7.906, 13.244], [5.672, 4.278, 8.859], [7.298, 6.776, 12.721], [2.307, 6.494, 12.592], [3.459, 10.0, 8.818], [10.026, 0.442, 15.493], [0.466, 3.497, 6.846], [2.461, 7.602, 8.798], [0.859, 1.169, 15.0], [6.526, 1.433, 5.755], [9.032, 4.413, 15.121], [8.234, 2.994, 7.508], [6.703, 10.399, 10.603], [9.153, 5.465, 6.778], [3.542, 6.358, 11.569], [4.251, 1.45, 11.472], [6.089, 9.77, 6.989], [5.157, 0.373, 10.599], [8.025, 8.23, 12.306], [8.081, 5.749, 9.097], [10.434, 9.187, 11.092], [9.404, 2.71, 11.953], [5.876, 3.805, 6.369], [1.982, 0.042, 14.725], [1.077, 8.761, 12.141], [6.012, 6.447, 10.357], [2.314, 3.717, 10.595], [10.291, 7.312, 8.091], [7.688, 7.738, 7.567], [4.943, 3.433, 7.68], [9.46, 3.564, 16.424], [8.811, 6.591, 7.899], [9.366, 3.856, 6.626], [3.839, 0.305, 6.324], [3.273, 8.692, 13.605], [5.399, 0.698, 6.721], [3.318, 2.434, 10.555], [9.226, 6.718, 18.371], [7.496, 4.243, 14.627], [8.974, 6.015, 15.526], [0.17, 3.216, 12.827], [6.275, 5.867, 11.843], [5.242, 8.067, 8.779], [6.954, 4.49, 11.251], [3.196, 5.104, 10.591], [3.756, 8.474, 9.35], [8.5, 3.417, 5.236], [6.584, 8.789, 8.156], [3.212, 0.534, 12.344], [10.14, 4.297, 13.922], [1.533, 9.385, 7.176], [3.312, 3.668, 7.469], [7.314, 9.8, 9.205], [6.873, 9.214, 11.726], [0.505, 9.265, 9.568], [5.182, 1.82, 7.911], [8.774, 1.226, 12.047], [5.192, 2.308, 12.41], [3.261, 10.31, 13.779], [1.046, 8.33, 8.355], [9.862, 0.112, 11.578], [8.532, 9.648, 24.229], [5.034, 0.584, 25.756], [4.946, 4.052, 22.07], [0.062, 7.109, 16.134], [1.488, 9.447, 22.186], [9.475, 8.852, 18.423], [8.601, 8.668, 13.717], [6.903, 0.682, 16.082], [10.123, 4.26, 21.245], [10.28, 5.516, 23.948], [1.528, 4.397, 24.233], [3.282, 0.26, 23.945], [3.281, 5.508, 23.938], [1.038, 7.602, 14.566], [10.282, 0.266, 23.936], [5.055, 9.484, 22.136], [1.09, 6.303, 19.084], [6.782, 6.984, 25.33], [1.53, 0.582, 25.757], [1.823, 7.279, 20.886], [4.474, 7.11, 18.337], [1.528, 3.025, 25.707], [9.132, 8.604, 16.44], [7.081, 6.699, 21.078], [5.027, 3.026, 25.711], [5.183, 9.994, 16.363], [3.28, 2.982, 23.751], [0.897, 5.472, 17.031], [0.688, 3.468, 17.443], [8.529, 5.836, 25.763], [4.624, 5.804, 16.504], [1.52, 4.357, 22.052], [0.503, 4.342, 19.368], [2.14, 1.618, 21.428], [10.281, 8.239, 23.75], [6.781, 8.237, 23.746], [6.821, 8.708, 21.447], [10.282, 6.986, 25.335], [5.031, 5.835, 25.752], [10.463, 9.203, 20.115], [10.282, 2.99, 23.749], [3.698, 0.835, 17.547], [3.282, 6.981, 25.326], [3.281, 8.234, 23.742], [10.283, 1.733, 25.331], [6.783, 0.265, 23.939], [6.782, 1.731, 25.335], [3.144, 3.252, 21.674], [7.95, 4.599, 19.613], [8.533, 0.583, 25.757], [1.531, 9.648, 24.228], [3.282, 1.731, 25.335], [0.019, 8.003, 21.689], [4.034, 2.431, 19.903], [8.531, 8.278, 25.703], [3.302, 8.662, 21.408], [5.031, 8.276, 25.7], [8.533, 3.024, 25.705], [5.031, 4.393, 24.232], [6.782, 5.512, 23.941], [8.532, 4.4, 24.235], [9.312, 2.513, 20.778], [4.083, 8.496, 17.074], [8.671, 9.195, 22.119], [1.534, 8.276, 25.701], [5.033, 9.647, 24.228], [4.719, 7.862, 20.192], [8.313, 10.058, 15.142], [1.534, 5.835, 25.759], [3.034, 10.08, 19.919], [6.776, 2.986, 23.754], [9.911, 6.321, 20.755], [1.354, 2.238, 16.067], [7.789, 8.535, 19.543], [6.477, 8.72, 15.523], [8.117, 0.932, 13.521], [7.782, 6.308, 19.443], [4.106, 4.038, 16.458], [2.824, 3.594, 17.626], [6.813, 2.251, 18.881], [0.812, 7.974, 17.87], [5.549, 3.142, 16.756], [6.454, 6.442, 18.222], [5.882, 10.092, 18.348], [2.987, 6.005, 18.856], [3.808, 3.621, 14.812], [4.558, 0.298, 14.624], [7.184, 0.588, 18.988], [0.103, 0.784, 21.207], [8.881, 0.326, 18.39], [0.704, 1.901, 13.568], [6.902, 3.012, 21.329], [7.052, 0.377, 20.773], [8.429, 4.48, 22.214], [1.274, 1.639, 18.811], [6.171, 2.318, 14.363], [6.655, 6.556, 15.251], [2.982, 1.178, 19.098]]}, "structure_after_r2SCAN": {"cell_angstrom": [10.5, 10.5, 31.0], "elements": "O O Si O Si Si Si O O O O Si O O O O O O O Si O Si O Si O Si Si O O Si O Si O O O O O Si O O Si O Si Si O O Si O O O O Si Si O O O Si O Si O O O O O O O O Si O Si Si O Hf O O Hf O Hf O O Hf O Hf O O O O O Hf Hf O O Hf O O O O Hf O O Hf O O O O O O O Hf Hf O O O O Hf O Hf O Hf Hf O O Hf Hf Hf O O Hf O O Hf O Hf O O O O Hf O Hf O O O O O O O O Mo Mo O O O O O O O O O Mo La O O La O O O La La Mo", "tags": "01110001101101101001010101101101101111000100010111111011000110001001110122111111122221211221121121211211112212212122222112221121222221112211212111111111111111111111111111", "positions_angstrom": [[1.367, 3.552, 9.267], [1.375, 3.929, 11.866], [6.733, 5.135, 9.716], [4.863, 6.002, 12.533], [2.68, 0.043, 7.472], [1.785, 3.06, 7.771], [7.221, 2.867, 6.156], [9.309, 8.234, 11.363], [7.74, 1.258, 10.888], [1.906, 1.447, 7.704], [3.795, 7.911, 10.886], [2.052, 8.147, 13.272], [5.672, 4.278, 8.859], [7.322, 6.909, 12.681], [2.404, 6.677, 12.696], [3.459, 10.0, 8.818], [10.182, 0.751, 15.572], [0.466, 3.497, 6.846], [2.461, 7.602, 8.798], [1.051, 1.461, 15.139], [6.526, 1.433, 5.755], [9.295, 4.72, 15.239], [8.234, 2.994, 7.508], [6.772, 10.507, 10.586], [9.153, 5.465, 6.778], [3.554, 6.442, 11.596], [4.38, 1.629, 11.516], [6.089, 9.77, 6.989], [5.243, 0.538, 10.606], [8.056, 8.38, 12.377], [8.081, 5.749, 9.097], [10.541, 9.304, 11.126], [9.496, 2.836, 12.019], [5.876, 3.805, 6.369], [2.168, 0.318, 14.862], [1.252, 8.941, 12.113], [6.03, 6.493, 10.322], [2.337, 3.809, 10.583], [10.291, 7.312, 8.091], [7.688, 7.738, 7.567], [4.943, 3.433, 7.68], [9.804, 3.954, 16.561], [8.811, 6.591, 7.899], [9.366, 3.856, 6.626], [3.839, 0.305, 6.324], [3.425, 8.944, 13.652], [5.399, 0.698, 6.721], [3.407, 2.58, 10.59], [9.694, 7.213, 18.552], [7.734, 4.572, 14.82], [9.343, 6.331, 15.598], [0.258, 3.385, 12.883], [6.304, 5.969, 11.825], [5.242, 8.067, 8.779], [6.994, 4.577, 11.276], [3.156, 5.235, 10.58], [3.756, 8.474, 9.35], [8.5, 3.417, 5.236], [6.584, 8.789, 8.156], [3.371, 0.773, 12.469], [10.262, 4.508, 13.939], [1.533, 9.385, 7.176], [3.312, 3.668, 7.469], [7.314, 9.8, 9.205], [6.938, 9.365, 11.756], [0.505, 9.265, 9.568], [5.182, 1.82, 7.911], [8.887, 1.342, 12.024], [5.373, 2.48, 12.403], [3.439, 10.557, 13.911], [1.046, 8.33, 8.355], [10.016, 0.258, 11.584], [9.062, 10.076, 24.424], [5.564, 1.012, 25.951], [5.456, 4.49, 22.265], [0.354, 7.511, 16.261], [2.001, 9.891, 22.368], [9.905, 9.362, 18.53], [8.471, 8.759, 13.878], [7.136, 1.11, 16.043], [10.636, 4.759, 21.367], [10.81, 5.944, 24.143], [2.058, 4.825, 24.428], [3.812, 0.688, 24.14], [3.81, 5.936, 24.133], [1.177, 7.957, 14.595], [10.812, 0.694, 24.132], [5.576, 9.906, 22.311], [1.517, 6.805, 19.175], [7.312, 7.412, 25.525], [2.06, 1.01, 25.953], [2.309, 7.784, 20.964], [4.916, 7.54, 18.463], [2.057, 3.453, 25.902], [9.379, 8.949, 16.573], [7.594, 7.206, 21.303], [5.557, 3.454, 25.906], [5.428, 10.482, 16.582], [3.81, 3.41, 23.946], [1.235, 5.914, 17.132], [1.058, 3.899, 17.555], [9.059, 6.264, 25.959], [5.151, 6.246, 16.647], [2.021, 4.817, 22.222], [0.967, 4.828, 19.476], [2.654, 2.082, 21.564], [10.81, 8.667, 23.946], [7.311, 8.665, 23.942], [7.366, 9.203, 21.638], [10.812, 7.414, 25.53], [5.561, 6.263, 25.948], [10.891, 9.676, 20.252], [10.812, 3.418, 23.945], [4.079, 1.342, 17.753], [3.812, 7.409, 25.521], [3.811, 8.662, 23.937], [10.813, 2.161, 25.526], [7.313, 0.693, 24.134], [7.312, 2.159, 25.53], [3.646, 3.721, 21.858], [8.545, 5.107, 19.844], [9.062, 1.011, 25.952], [2.061, 10.076, 24.424], [3.812, 2.159, 25.53], [0.539, 8.489, 21.844], [4.422, 3.049, 19.999], [9.061, 8.706, 25.898], [3.821, 9.116, 21.537], [5.56, 8.704, 25.895], [9.063, 3.452, 25.9], [5.561, 4.821, 24.427], [7.312, 5.94, 24.136], [9.062, 4.828, 24.43], [9.84, 2.986, 20.957], [4.372, 9.001, 17.356], [9.208, 9.694, 22.308], [2.063, 8.704, 25.896], [5.562, 10.075, 24.424], [5.152, 8.275, 20.315], [8.464, 10.354, 15.226], [2.063, 6.263, 25.954], [3.542, 10.583, 20.123], [7.306, 3.414, 23.949], [10.434, 6.809, 20.926], [1.563, 2.514, 16.221], [8.249, 9.033, 19.71], [6.726, 9.112, 15.9], [8.237, 1.046, 13.494], [8.26, 6.807, 19.651], [4.519, 4.511, 16.504], [3.154, 4.08, 17.561], [7.252, 2.764, 19.075], [1.194, 8.461, 17.928], [5.836, 3.463, 16.84], [6.912, 6.865, 18.487], [6.335, 10.636, 18.492], [3.406, 6.458, 18.917], [4.265, 4.171, 14.826], [4.746, 0.548, 14.75], [7.632, 1.1, 19.178], [0.57, 1.238, 21.43], [9.29, 0.828, 18.492], [0.873, 2.151, 13.685], [7.434, 3.534, 21.505], [7.556, 0.881, 20.966], [8.973, 4.945, 22.408], [1.698, 2.144, 19.011], [6.386, 2.653, 14.357], [7.12, 7.019, 15.297], [3.398, 1.693, 19.325]]}, "run_times": ["melt and quench of 2 cells with the learned potential PET-MAD, 64 runs (170 atoms): 2,538 to 6,444 s each on 4 vCPUs (AMD EPYC, Intel Xeon).", "r²SCAN relaxation, 128 runs (170 atoms): 143 to 1,009 s each on 16 vCPUs (AMD EPYC, Intel Xeon).", "HSE06 single point, 4 runs (170 atoms): 505 to 1,265 s each on 16 vCPUs (AMD EPYC, Intel Xeon)."]}